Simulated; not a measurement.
{"formula": "CaZrF6", "space_group": "Cmme", "property": "lattice thermal conductivity", "of": {"temperature_K": 300}, "method": {"name": "harmonic phonons by finite displacements in r²SCAN", "program": "Our DFT code for the forces and phonopy 4.13 for the interpolation, with our own scripts for the force constants and sums", "known_error": "In our tests of r²SCAN, 11 of 136 crystals with a measured structure had an imaginary mode, and in 7 crystals whose lowest mode was at 20i to 73i cm⁻¹, VASP's lay within 9 cm⁻¹ of it."}, "notes": ["The remaining notes are on the crystal's structure and ground state.", "The gap of a halide in r²SCAN is typically 25 to 35% too narrow, by our tests."], "caution": "Some of these results are doubtful; see the notes after them.", "values": {"conductivity_W_per_m_K": null}, "structure": {"cell": {"a": 7.502, "b": 10.551, "c": 5.171}, "sites": [["Ca", "4g", 0, 0.25, 0.4692], ["Zr", "4a", 0.25, 0, 0], ["F", "8m", 0, 0.0845, 0.1594], ["F", "16o", 0.1818, 0.1289, 0.7291]], "relaxed_in": "r²SCAN", "starting_structure": "a calculated one from the Open Quantum Materials Database"}, "ground_state": {"method": "r²SCAN", "program": "our DFT code", "energy_above_hull_meV_per_atom": 18, "magnetic_order": "none"}, "notes_on_the_results": {"notes": ["No conductivity was calculated, since the Boltzmann equation needs every phonon to be real.", "There are imaginary modes at 4 of the 6 wavevectors that were calculated. The lowest calculated mode is 37i cm⁻¹ at Γ. It has 100% of its kinetic energy on F. F moves furthest. So the crystal would distort at 0 K, unless zero-point motion prevents it. Heat can make such a structure stable, which harmonic phonons can't show.", "The remaining notes are on the crystal's structure and ground state.", "The crystal lies 18 meV per atom above another structure of this formula, one from our own calculations in space group P2_1/m."]}, "run_times": {"this_property": ["Our DFT code, r²SCAN single point, 15 runs (16 atoms, 64 k-points): 11 to 19 s each on 4 vCPUs (AMD EPYC), summing to 4.1 min.", "Our DFT code, r²SCAN single point, 45 runs (32 atoms, 32 k-points): 10 to 32 s each on 16 vCPUs, summing to 9.4 min.", "Our DFT code, r²SCAN DFPT permittivity and Born charges with their ground state (16 atoms, 54 k-points, further k-points of its own for the field's response): 7 s on 16 vCPUs (AMD EPYC).", "phonopy, phonon spectrum and thermal properties from given force constants (16 atoms): 4 s on 4 vCPUs (AMD EPYC).", "phonopy, phonon density of states from given force constants (16 atoms): 3 s on 4 vCPUs (AMD EPYC).", "Together these used 2.8 vCPU-hours."]}}